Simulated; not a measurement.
{"formula": "ScHf5Zr3", "space_group": "P6_3/mcm", "property": "optical response and colour of a metal", "method": {"name": "r²SCAN", "program": "dft", "known_error": "In our tests on 21 metals, its reflectance near 633 nm missed the measured one by 4 percentage points in the median, but by 19 to 28 in copper, TiN and AuAl₂, and in an earlier test by 38 in VN."}, "notes": ["The spectrum is that of independent particles, without local fields or spin–orbit coupling. The free electrons' damping isn't calculated, but taken as 0.1 eV. The transitions between bands are smeared by 0.1 eV, and their lifetimes, which would smooth peaks and dips, are left out.", "A reflectance is a flat surface's at normal incidence, and the colour is that of its mirror reflection in daylight. They and ε are means over polarisations. The film is free-standing and has that mean ε, and the sunlight is AM1.5G. The sphere is far smaller than the wavelength, and a value for a range is a mean over photon energy. The dip is the lowest clear local minimum from 390 to 750 nm, and its place is only rough.", "The lowest plasmon is taken as the first energy at which ε₁ rises through zero with an ε₂ under 2, or under 5 if that zero is sharp. The strongest peak of energy loss can lie far higher."], "values": {"unscreened_plasma_energy_of_free_electrons_eV": 3.1, "least_unscreened_plasma_energy_over_polarisations_eV": 2.63, "polarisation_of_plasmon_and_onset": "along c", "lowest_plasmon_eV": 7.92, "interband_onset_eV": null, "reflectance_percent": {"450 nm": 56, "550 nm": 53, "633 nm": 52, "650 nm": 53}, "permittivity_at_633_nm": {"ε1": 4.0, "ε2": 20}, "dip_in_reflectance": {"wavelength_nm": 600, "reflectance_percent": 51}, "interband_ε2": {"0.5 eV": 92, "0.75 eV": 57, "1 eV": 40, "1.25 eV": 28, "1.5 eV": 23, "2 eV": 20, "3 eV": 19, "5 eV": 7.3}, "colour_CIELAB": {"L*": 78, "a*": -1, "b*": -3, "C*": 3}, "sunlight_absorbed_by_an_opaque_piece_percent": 42, "daylight_through_a_10_nm_film_percent": 20, "width_of_hyperbolic_range_eV": 0.0, "absorption_of_a_small_sphere_in_water_um2_per_um3": {"400 to 700 nm": 11, "700 to 1350 nm": 5.1}, "mean_interband_ε2_from_800_to_2500_nm": 44}, "structure": {"cell": {"a": 8.641, "c": 6.239}, "sites": [["Sc", "2b", 0, 0, 0], ["Hf", "4d", "1/3", "2/3", 0], ["Hf", "6g", 0.3373, 0, 0.25], ["Zr", "6g", 0.664, 0, 0.25]], "relaxed_in": "r²SCAN", "starting_structure": "a calculated one from the Alexandria database"}, "ground_state": {"method": "r²SCAN", "program": "dft", "energy_above_hull_meV_per_atom": 17, "magnetic_order": "none"}, "notes_on_the_results": {"notes": ["The free electrons' plasma energy is 3.10 eV (2.6 across c and 3.9 along c). The plasmon is given for light polarised along c, where the crystal conducts best. That polarisation's ε₁ first rises through zero at 1.09 eV, but with an ε₂ of 12 that is too damped to count as a plasmon. The lowest zero that is sharp, or has little loss, is the plasmon at 7.92 eV. By axis, the lowest plasmons are: none under 8 eV (a zero at 0.23 eV is too damped) across c and 7.92 eV (a zero at 1.09 eV is too damped) along c.", "For light polarised along c, the ε₂ of the transitions between bands is already over 1 at 0.3 eV, the lowest energy that is looked at, so no onset is given. A clear window, in which it stays under 1 just above the plasmon, is looked for only where the plasmon lies under 5 eV.", "At 633 nm, by axis, ε is −0.35 + 22i across c and 13 + 17i along c. Depending on the polarisation, it reflects 55% across c and 46% along c, a contrast of 9 points.", "The absorption of a small sphere of it in water has no strong, clear peak between 0.5 and 5 eV, but rises to 73 μm² per μm³ by 5 eV. The sphere's plasmon needs ε₁ near −3.5 and a small ε₂.", "From 1.09 eV to 1.98 eV, ε₁ is negative for one polarisation and positive for another, and that is the widest of several such stretches. But to count as hyperbolic it has to be larger in size than ε₂ in both, and no such range is 0.05 eV wide. Within that stretch it comes nearest at 1.24 eV, where ε is −9.8 + 38i across c and 5.1 + 10i along c."]}, "run_times": {"this_property": ["r²SCAN single point with independent-particle optics (18 atoms, 175 k-points, 383 bands, k·p interpolation between the k-points): 6.2 min on 4 vCPUs (Intel Xeon)."]}}